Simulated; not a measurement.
{"formula": "Li12Mg3Si4", "space_group": "I-43d", "property": "plasma frequency and Fermi velocity", "method": {"name": "r²SCAN", "program": "The DFT code and BoltzTraP2 26.3.1", "known_error": "In our tests on 28 metals, its plasma frequencies missed the measured ones by 13% in the median and were mostly too high, most of all in the magnets Fe and FeSn, at 1.7 and 2.6 times the measured."}, "notes": ["BoltzTraP2 interpolated the bands from 47 irreducible k-points. The sums over the Fermi surface are at 300 K, without spin–orbit coupling. The plasma frequency is Drude's, unscreened. All electrons are taken to have one mean free path λ, which isn't calculated. Correlations that make electrons heavier are left out."], "structure": {"cell": {"a": 10.675}, "sites": [["Li", "48e", 0.0371, 0.3799, 0.1499], ["Mg", "12a", 0.375, 0, 0.25], ["Si", "16c", 0.2036, 0.2036, 0.2036]], "relaxed_in": "r²SCAN", "starting_structure": "a measured one from the Crystallography Open Database"}, "values": {"plasma_frequency_eV": 1.4, "rms_fermi_velocity_1e5_m_per_s": 3.77, "resistivity_times_mean_free_path_1e-16_ohm_m2": 106}, "ground_state": {"method": "r²SCAN", "program": "dft", "energy_above_hull_meV_per_atom": 18, "magnetic_order": "none"}, "notes_on_the_results": {"notes": ["On their own k-mesh, these sums have 0.084 states per eV and atom at the Fermi level."]}, "run_times": {"this_property": ["r²SCAN single point with band energies, 5 runs (38 atoms, 5×5×5 k-mesh): from 14 s (bands at 10 k-points) to 2.0 min (bands at 320 k-points) on 16 vCPUs (AMD EPYC), summing to 4.6 min.", "BoltzTraP2, band interpolation and Boltzmann transport, 3 runs (38 atoms, 6 bands): from 2 s (10 irreducible k-points) to 2 s (47 irreducible k-points) on 4 vCPUs (Intel Xeon), summing to 6 s.", "Together these used 74 vCPU-minutes."]}}